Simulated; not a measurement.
{"formula": "Ba2AuAl7", "space_group": "P-4m2", "property": "Bader charges", "method": {"name": "r²SCAN, with Bader's analysis of the density", "program": "our DFT code", "known_error": "In our tests on over 100 crystals, our DFT code's and VASP's mean charges of an element differed by 0.01 e in the median, and by about 0.3 e at most, in perchlorates, where our DFT code's match a calculation with all the electrons."}, "notes": ["Sites are numbered by element in the order of the structure's list, and are given only where an element's atoms differ by 0.05 e or more.", "A Bader charge is not an oxidation state: in a salt it's usually smaller, and in an alloy it also counts how the atoms share the space.", "Our own script averages the atoms' charges, and gives any maximum of the density on a bond between two like atoms of a non-metal or metalloid to those atoms.", "Electrons between the atoms, as in an electride, count as an atom's unless the density has a maximum there.", "The values leave out spin–orbit coupling."], "caution": "The crystal's structure or ground state is in some doubt; see the notes after the results.", "values": {"mean_charges_e": {"Ba": 1.16, "Au": -1.89, "Al": -0.06}, "charges_of_unlike_sites_e": {"Al1": 0.06, "Al2": -0.18, "Al3": -0.17, "Al4": -0.47, "Al5": 0.4}, "mean_basin_volumes_Å3": {"Ba": 26.4, "Au": 32.2, "Al": 21.2}}, "structure": {"cell": {"a": 4.531, "c": 11.354}, "sites": [["Ba", "2g", 0, 0.5, 0.2501], ["Au", "1a", 0, 0, 0], ["Al", "1b", 0.5, 0.5, 0], ["Al", "1c", 0.5, 0.5, 0.5], ["Al", "1d", 0, 0, 0.5], ["Al", "2g", 0, 0.5, 0.6331], ["Al", "2g", 0, 0.5, 0.876]], "relaxed_in": "r²SCAN", "starting_structure": "a calculated one from the Alexandria database"}, "ground_state": {"method": "r²SCAN", "program": "our DFT code", "energy_above_hull_meV_per_atom": 35, "magnetic_order": "none"}, "notes_on_the_results": {"notes": ["The remaining notes are on the crystal's structure and ground state.", "The crystal lies 35 meV per atom above another structure of this formula, one built by analogy with a form of La₂AuGa₇, in space group P4mm."]}, "run_times": {"this_property": ["Our DFT code, r²SCAN single point with Bader charges (10 atoms, 384 k-points): 24 s on 4 vCPUs (Intel Xeon)."]}}